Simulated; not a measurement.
{"formula": "AgB4O6F", "space_group": "C2", "property": "barrier to an ion's migration", "of": {"ion": "Ag", "charge": 1, "mechanism": "vacancy", "path": "the easiest"}, "method": {"name": "HSE06 in a supercell, on paths from nudged elastic bands in the learned potential PET-MAD", "program": "The DFT code, with UPET 0.3.1 and ASE 3.30 for the paths", "known_error": "In our tests on 21 barriers of charged defects in insulators, nearly all of them vacancies, HSE06 missed the measured one by 0.16 eV on average and was too low in 17, where r²SCAN missed by 0.13 eV."}, "notes": ["The barrier is the least energy, above the lowest form of one isolated vacancy, at which the hops that were found join into an endless path. The energy to make the vacancy, its binding to other defects, and zero-point motion are left out.", "The supercell has 72 atoms and repeats every 7.8 Å, with the crystal's lattice held. The vacancy is made by removing Ag⁺, against a uniform background charge, so no polaron goes with it. The lattice is r²SCAN's, and HSE06's own could give another barrier. The potential has no notion of charge, so its own energies may be those of another charge.", "The potential's own figures and the size corrections come from structures that the learned potential PET-MAD relaxed and DFT didn't. The potential was trained on r²SCAN, and has no notion of charge.", "Each energy has its own size correction, for the strain between the defect and its periodic copies, which the potential finds in a cell of 288 atoms.", "HSE06 samples the supercell's whole zone with one special k-point.", "The search follows a limited number of forms and hops, and can miss a lower path.", "Fixed settings of the search for hops, unless a run says otherwise: BFGS relaxes the defect's forms to 0.015 eV/Å or for 150 steps, whichever comes first. Each hop is first relaxed halfway along, in up to 5 of the roomiest ways past the atoms in between. Only hops that may bear on a barrier, and a few more, get a band, by one of those ways. Another way gets one only if its middle lies below that band's top, so a lower way can be missed. A band starts with 5 to 9 images between its ends, and has springs of 1 eV/Å² and the improved tangent. FIRE moves it to 0.3 eV/Å or for 25 steps, and then, with its top image climbing and looser limits for the others, to 0.04 eV/Å or for 80 steps. A band that passes a resting place is split there. A top image that hasn't settled is then moved on its own, by BFGS. A hop is given up if its ends relax to other places, if over 0.12 eV/Å is left on its top image, or if an atom jumps over 2.2 Å between images. In a larger cell BFGS relaxes each form and saddle to 0.01 eV/Å or for 110 steps, with a saddle kept from moving along its unstable mode, or along its band if none is found. It counts as lost there if its fastest atom's distance to one of its 4 nearest neighbours changes by over 0.3 Å. Any band still running 120 minutes into the search is stopped, and so is any relaxation at 180 minutes.", "Fixed settings of the denser bands in PET-MAD: up to 12 hops that still have no saddle, and may decide the easiest path or the barrier that was asked for, get such bands from two starts, and keep the lower. Those have 7 to 35 images between their ends, whatever number the run has set, and springs of 5 eV/Å². FIRE moves them whole for up to 250 steps, and only then do their top images climb, by BFGS. They are given up 220 minutes into the search, and in this potential the search's other two limits on time are 180 minutes longer than usual.", "Fixed settings of DFT's correction of a hop: it takes up to 10 quasi-Newton steps, which start from the potential's force constants and move no atom over 0.2 Å. They end once the next is predicted to change the energy by under 0.02 eV, or 0.06 after the last that is allowed, and that change is added. A saddle whose first forces reach 0.15 eV/Å (rms) is also tested by a step off it, if any step is left. HSE06 takes its own such steps after the semilocal functional's, from that one's geometry and force constants wherever it has settled the cell.", "The remaining notes are on the crystal's structure and ground state.", "r²SCAN puts Cu's and Ag's filled d levels too high, so such a compound's gap is typically 0.8 to 1.5 eV too narrow, and can close."], "values": {"barrier_eV": 0.69, "path_crosses_the_crystal": "in the (2 0 −1) plane", "hops_calculated_in_DFT": [{"between": "two Ag sites", "length_Å": 5.33, "saddle_above_the_lowest_form_eV": 0.69}], "neighbours_of_the_moving_ion": {"at_the_limiting_saddle": "2 F at 2.29 to 2.59 Å and 2 O at 2.31 to 2.62 Å", "nearest_other_atom_there": "B at 2.72 Å", "nearest_F_there_had_they_not_moved": "1.47 to 2.25 Å", "nearest_F_when_it_is_on_its_lattice_site": "1 at 2.54 Å"}, "size_correction_in_the_barrier_eV": 0.03, "by_the_learned_potential_alone": {"barrier_eV": 0.72, "energies_along_the_limiting_hop_without_size_correction_eV": [0.0, 0.07, 0.31, 0.58, 0.68, 0.63, 0.57, 0.51, 0.33, 0.11, 0.0], "limiting_hop_bows_by_Å": 0.5}}, "structure": {"cell": {"a": 11.402, "b": 6.558, "c": 7.847, "beta": 109.31}, "sites": [["Ag", "4c", 0.1473, 0, 0.2229], ["B", "4c", 0.0604, 0.3124, 0.8246], ["B", "4c", 0.0968, 0.6654, 0.7868], ["B", "4c", 0.12, 0.5416, 0.2919], ["B", "4c", 0.1935, 0.0142, 0.8103], ["O", "4c", 0.0259, 0.7049, 0.2621], ["O", "4c", 0.0622, 0.3484, 0.2103], ["O", "4c", 0.0995, 0.1132, 0.8526], ["O", "4c", 0.1419, 0.468, 0.8283], ["O", "4c", 0.1873, 0.8058, 0.7982], ["O", "4c", 0.2127, 0.617, 0.2182], ["F", "4c", 0.1742, 0.5094, 0.4796]], "relaxed_in": "r²SCAN", "starting_structure": "a guess, made by putting other elements into another crystal's structure, and relaxing or resizing it with learned potentials"}, "ground_state": {"method": "r²SCAN", "program": "dft", "energy_above_hull_meV_per_atom": 1, "magnetic_order": "none"}, "notes_on_the_results": {"notes": ["The path that was followed crosses the crystal along b. With other hops, which only the potential followed here and puts no higher than the limiting one, a path crosses the crystal in the (2 0 −1) plane. The search tries no hop longer than 5.3 Å, and the 0.69 eV hop is nearly that long, so it may have missed a lower path.", "For comparison, r²SCAN by the DFT code puts the limiting saddle 0.72 eV above the same form of the vacancy, with the same correction for the cell's size, where HSE06 has 0.69. r²SCAN's forces were already small for the vacancy, which it left as the potential had relaxed it.", "On the vacancy as the potential had relaxed it, HSE06 found forces of 0.19 eV/Å (rms), and took 1 step, which moved atoms by up to 0.10 Å. On the saddle as r²SCAN had relaxed it, HSE06 found forces of 0.16 eV/Å (rms), and took 1 step, which moved atoms by up to 0.09 Å.", "Of 2 candidate hops, the potential has a finished band for each. With no correction for the cell's size, it has the limiting hop's top at 0.68 eV. The lowest hop that this calculation left to the potential is one of 3.97 Å in the ac plane, with its top at 0.28 eV.", "In the supercell the potential has 0.68 eV for the saddle that limits its own easiest path, and on the same structures, with no atom moved, a second potential, PET-OMat, has 0.65 eV."]}, "run_times": {"this_property": ["HSE06 single point, 6 runs: from 13 s (24 atoms, 15 k-points) to 31 s (71 atoms, 1 k-point, charged cell) on 16 vCPUs, summing to 2.5 min.", "r²SCAN single point, 5 runs: from 7 s (24 atoms, 15 k-points) to 14 s (71 atoms, 1 k-point, charged cell) on 4 vCPUs (AMD EPYC), summing to 52 s.", "The learned potential PET-MAD, relaxations and nudged elastic bands for a vacancy's hops, then single points of the smaller cell in PET-OMat (71 atoms, at least 2 paths, minima and saddles relaxed again with 287 atoms): 4.8 min on 16 vCPUs (AMD EPYC).", "The learned potential PET-MAD, finite-difference Hessian to precondition DFT's steps, 2 runs (71 atoms): 70 to 71 s each on 4 vCPUs (AMD EPYC).", "Together these used 2.1 vCPU-hours."]}}